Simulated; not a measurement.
{"property": "XPS core-level shifts at a defect", "host": "hexagonal La₂O₃", "formula": "La2O3", "space_group": "P-3m1", "defect": "Al on a site of La next to an interstitial H", "symbol": "Al_La–H_i(-1)", "charge": -1, "series": ["Core-level shifts of Al in hexagonal La₂O₃", "Core-level shifts of the host's atoms around a guest on a site of La next to an interstitial H in hexagonal La₂O₃"], "method": "Every value is calculated by DFT, and not measured, in the plane-wave PAW program VASP 6.6.1. The cell has 120 sites, on a lattice from r²SCAN in our DFT code, with one mean-value k-point, a cutoff of 410 eV and the PAW files Al_GW, H, La and O. The start is the lowest state of this charge in an earlier search of many sites, shapes and spins, in r²SCAN and HSE06. Its relaxation is in the meta-GGA r²SCAN, as a closed shell. That state's bonds, charges and core levels are used to choose at most three atoms, within 5.5 Å of the defect. On that structure, r²SCAN, the screened hybrid HSE06 and the GGA PBEsol give each one's binding energy as the difference of two total energies (ΔSCF), without and with a whole core hole. Its electron leaves the cell, the valence electrons relax, and the atoms and the other core electrons are held. The hole has no spin, and there is no spin–orbit coupling. Such an energy holds a constant of the PAW file, so only its shift is given, from a reference in the same supercell. Our own code aligns each cell with the perfect one by its far atoms' core levels, and takes out the potential of a charged defect's images, as Kumagai and Oba's point charges (Phys. Rev. B 89, 195205) in the crystal's calculated static permittivity. Bader charges are from critic2, with the smooth valence density summed in the whole density's basins, so they can differ from all-electron ones. The warm-ups start from neutral atoms' density, which in a charged cell draws a harmless warning from VASP's mixer (BRMIX).", "definitions": "A positive shift is to a higher binding energy. It's that between two peaks of one sample, with one Fermi level, in the limit of few defects. A defect that moves the Fermi level also moves all the peaks together, which isn't counted. A charged defect's own potential is counted, with no screening by free carriers or by a nearby defect of the other sign. The initial-state part is from the Kohn–Sham core level in the ground state, and the screening part is the rest, which is negative where the electrons screen the hole better than at the reference. The final state is the one that an SCF with a closed shell reached, and there are no satellites, widths or intensities. Few atoms lie beside a dilute defect, so a shift doesn't show that its peak could be seen. A small v is a vacancy.", "lab_check": "This method missed its lab check, whose mark was a mean miss of 25%. On 36 shifts of a host's atom with one or two known bonds changed, r²SCAN's mean miss was 0.63 eV, or 56% of the measured shifts' mean size (59% in HSE06 and 52% in PBEsol). Of the 34 that were measured at 0.3 eV or more, it gave 33 the right sign and 1 almost no shift, but it gave the smaller shift of Si–H in silicon the wrong sign. All are lines of O, C, Si, Ge or As, so no metal's line was checked, and none was measured at a lone defect in a bulk crystal. They are of the same bond at a surface, at an interface or in a film, where its strain, screening and charge differ. Our shift was too large in 13 of the 14 where our defect was charged (mostly O–H), and too small in 15 of the 22 where it was neutral. On 6 shifts between two forms of a guest, mostly in heavily doped or implanted samples, r²SCAN's mean miss was 2.55 eV (89%), with every sign right. Most of that miss is from two shifts in SiO₂ between forms of opposite charge, which it made about 2.5 times too large.", "known_error": "In our tests in r²SCAN, a cell about twice as large moved 35 shifts at 16 charged defects by a mean 0.02 eV (1.5% of their mean size) and at most 0.08, and 12 shifts at 6 neutral ones by a mean 0.04 eV (6%) and at most 0.15, at a deep defect in silicon. A cutoff of 600 eV with harder PAW files for the light elements moved 20 shifts by a mean 0.01 eV (0.7%). Like atoms' core levels in the perfect cells differ by up to 0.04 eV, and mostly by under 0.01, so a shift of under 0.1 eV means little. Searching 61 defects again, with three times the random moves, found a lower state at 7 of their 183 stable charges (4%).", "notes": ["A list of an atom's neighbours stops at twelve or fourteen, and may skip mere contacts, so more atoms can lie within its range of lengths.", "H has no core level.", "In our tests on a few gas molecules, the frozen core of this PAW file for Al put two Al 2p shifts a mean 0.15 eV (12%) off all-electron ΔSCF's in PySCF."], "lines": [{"line": "Al 2p", "atom": "Al1", "which": "the defect's own Al", "neighbours_in_r²SCAN": "4 O at 1.78 to 1.82 Å", "Bader_charge_in_r²SCAN_e": 2.45, "against": "the line of Al_La(0) in the same crystal", "shift_eV": {"r²SCAN": -0.1, "HSE06": -0.11, "PBEsol": -0.1}, "agreement_between_methods": "The three methods don't settle the sign, as at least one is within 0.1 eV of zero. They span 0.01 eV, or 10% of their mean size.", "parts_in_r²SCAN_eV": {"initial_state": -0.1, "screening": 0.0}, "alignment_and_images_included_in_r²SCAN_eV": -0.06, "reference_sites_in_r²SCAN": [{"neighbours": "4 O at 1.79 to 1.82 Å", "Bader_charge_e": 2.45}]}, {"line": "O 1s", "atom": "O4", "which": "the O whose bonds the defect changes most, or one of several such, which is on or near a site of its own, 1.8 Å from the nearest part of the defect", "neighbours_in_r²SCAN": "1 Al at 1.79 Å and 3 La at 2.54 to 2.65 Å", "Bader_charge_in_r²SCAN_e": -1.53, "against": "the line of O on the same kind of site in the perfect crystal", "shift_eV": {"r²SCAN": 0.38, "HSE06": 0.38, "PBEsol": 0.3}, "shift_from_the_mean_line_of_all_its_sites_eV": {"r²SCAN": 0.51, "HSE06": 0.51, "PBEsol": 0.43}, "agreement_between_methods": "The three methods agree on the sign. They span 0.08 eV, or 23% of their mean size.", "parts_in_r²SCAN_eV": {"initial_state": 0.05, "screening": 0.33}, "alignment_and_images_included_in_r²SCAN_eV": -0.2, "reference_sites_in_r²SCAN": [{"share": 0.33, "neighbours": "6 La at 2.73 Å", "Bader_charge_e": -1.44, "shift_from_the_mean_eV": -0.26}, {"is_this_atom's": true, "share": 0.67, "neighbours": "4 La at 2.37 to 2.45 Å", "Bader_charge_e": -1.36, "shift_from_the_mean_eV": 0.13}]}, {"line": "O 1s", "atom": "O18", "which": "of the O at and around the defect, the one with the largest initial-state shift, which is on or near a site of its own, 3.6 Å from the nearest part of the defect", "neighbours_in_r²SCAN": "5 La at 2.41 to 2.87 Å", "Bader_charge_in_r²SCAN_e": -1.41, "against": "the line of O on the same kind of site in the perfect crystal", "shift_eV": {"r²SCAN": -0.37, "HSE06": -0.39, "PBEsol": -0.35}, "shift_from_the_mean_line_of_all_its_sites_eV": {"r²SCAN": -0.63, "HSE06": -0.65, "PBEsol": -0.61}, "agreement_between_methods": "The three methods agree on the sign. They span 0.04 eV, or 11% of their mean size.", "parts_in_r²SCAN_eV": {"initial_state": -0.43, "screening": 0.06}, "alignment_and_images_included_in_r²SCAN_eV": -0.2, "reference_sites_in_r²SCAN": [{"is_this_atom's": true, "share": 0.33, "neighbours": "6 La at 2.73 Å", "Bader_charge_e": -1.44, "shift_from_the_mean_eV": -0.26}, {"share": 0.67, "neighbours": "4 La at 2.37 to 2.45 Å", "Bader_charge_e": -1.36, "shift_from_the_mean_eV": 0.13}]}], "structure_in_r²SCAN": {"shape": "One Al lies 0.89 Å from a 7-fold site of La, with 4 O at 1.78 to 1.82 Å. One H lies between the sites, with 6 La at 2.51 to 2.86 Å and 6 O at 2.53 to 2.76 Å. Those two atoms are 4.34 Å apart.", "largest_force_eV_per_Å": 0.03, "triplet_above_the_closed_shell_at_this_structure_and_k_point_eV": 4.07, "nearest_and_most_shifted_atoms": {"columns": "atom, x, y and z (Å from the defect's middle), Bader charge (e), and initial-state shift (eV; Al 2p, La 3d and O 1s) from its own site in the perfect crystal, or for one of the defect's own atoms from its reference", "rows": ["Al1 -1.865 -1.071 0.269 +2.45 -0.10", "H2 1.865 1.071 -0.269 -0.61 –", "O3 -0.337 -0.194 0.538 -1.52 +0.06", "O4 -1.859 -2.845 0.496 -1.53 +0.05", "O5 -3.397 -0.176 0.501 -1.53 +0.06", "O6 -1.811 -1.036 -1.546 -1.49 +0.12", "La7 0.090 2.227 1.078 +2.08 +0.13", "La8 1.970 -1.049 1.089 +2.08 +0.13", "O9 2.054 -1.203 -1.351 -1.36 -0.07", "O10 0.002 2.384 -1.372 -1.36 -0.07", "La11 0.242 0.135 -1.977 +2.06 +0.02", "O12 2.046 3.538 0.552 -1.36 -0.11", "O13 4.087 -0.033 0.554 -1.36 -0.10", "O14 4.096 2.339 -1.291 -1.36 -0.04", "La15 3.975 2.271 1.112 +2.08 +0.11", "La16 2.078 3.415 -1.881 +2.08 +0.09", "O17 -4.104 -2.354 2.759 -1.41 -0.37", "O18 -1.816 1.564 2.727 -1.41 -0.43", "O19 0.416 -2.366 2.757 -1.41 -0.41", "O20 2.126 -3.374 0.460 -1.36 -0.14", "La21 2.107 -3.421 -1.976 +2.08 -0.20", "La22 -1.903 3.536 -1.984 +2.08 -0.18", "La23 2.081 5.789 1.170 +2.08 -0.15", "O24 0.115 4.710 2.698 -1.44 -0.15"]}, "references": {"Al_La(0)": "One Al lies 0.88 Å from a 7-fold site of La, with 4 O at 1.79 to 1.82 Å."}, "primitive_cell_Å": ["3.9352 0.0000 0.0000", "-1.9676 3.4080 0.0000", "0.0000 0.0000 6.1270"], "supercell_matrix": [[2, 4, 0], [2, -2, 0], [-1, -2, -2]], "nearest_image_Å": 13.6}, "run_times": ["r²SCAN relaxation in VASP, with core levels and a triplet's single point, 2 runs (120 to 121 atoms): 1,961 to 2,129 s each on 16 vCPUs (AMD EPYC, Intel Xeon).", "r²SCAN relaxation of the perfect cell in VASP, with core levels (120 atoms): 1,021 s on 16 vCPUs (AMD EPYC).", "r²SCAN single point in VASP, and its Bader charges in critic2, 3 runs (120 to 121 atoms): 481 to 1,910 s each on 16 vCPUs (AMD EPYC, Intel Xeon).", "r²SCAN single points without a core hole and with each, in VASP, from a semilocal warm-up, 3 runs (120 to 121 atoms): 1,868 to 4,608 s each on 16 vCPUs (AMD EPYC).", "HSE06 single point without a core hole, in VASP, from a semilocal warm-up, 3 runs (120 to 121 atoms): 1,657 to 1,668 s each on 16 vCPUs (AMD EPYC, Intel Xeon).", "HSE06 single point with a core hole, in VASP, from a semilocal warm-up, 6 runs (120 to 121 atoms): 1,027 to 2,229 s each on 16 vCPUs (AMD EPYC, Intel Xeon).", "PBEsol single points without a core hole and with each, in VASP, from a semilocal warm-up, 3 runs (120 to 121 atoms): 328 to 1,007 s each on 16 vCPUs (AMD EPYC, Intel Xeon).", "PBEsol single point without a core hole, in VASP, from a semilocal warm-up (120 atoms): 292 s on 16 vCPUs (AMD EPYC)."]}